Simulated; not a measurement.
{"formula": "Sc5CuGa4", "space_group": "P4/mmm", "property": "Bader charges", "method": {"name": "r²SCAN, with Bader's analysis of the density", "program": "our DFT code", "known_error": "In our tests on over 100 crystals, our DFT code's and VASP's mean charges of an element differed by 0.01 e in the median, and by about 0.3 e at most, in perchlorates, where our DFT code's match a calculation with all the electrons."}, "notes": ["Sites are numbered by element in the order of the structure's list, and are given only where an element's atoms differ by 0.05 e or more.", "A Bader charge is not an oxidation state: in a salt it's usually smaller, and in an alloy it also counts how the atoms share the space.", "Our own script averages the atoms' charges, and gives any maximum of the density on a bond between two like atoms of a non-metal or metalloid to those atoms.", "Electrons between the atoms, as in an electride, count as an atom's unless the density has a maximum there."], "values": {"mean_charges_e": {"Sc": 1.4, "Cu": -1.45, "Ga": -1.39}, "charges_of_unlike_sites_e": {"Sc1": 1.37, "Sc2": 1.37, "Sc3": 1.45}, "mean_basin_volumes_Å3": {"Sc": 12.1, "Cu": 21.8, "Ga": 25.3}}, "structure": {"cell": {"a": 3.221, "c": 17.657}, "sites": [["Sc", "1a", 0, 0, 0], ["Sc", "2g", 0, 0, 0.2057], ["Sc", "2g", 0, 0, 0.4088], ["Cu", "1d", 0.5, 0.5, 0.5], ["Ga", "2h", 0.5, 0.5, 0.1029], ["Ga", "2h", 0.5, 0.5, 0.3086]], "relaxed_in": "r²SCAN", "starting_structure": "a calculated one from the Alexandria database"}, "ground_state": {"method": "r²SCAN", "program": "our DFT code", "energy_above_hull_meV_per_atom": 59, "magnetic_order": "none"}, "run_times": {"this_property": ["Our DFT code, r²SCAN single point with Bader charges (10 atoms, 484 k-points): 28 s on 4 vCPUs (AMD EPYC)."]}}